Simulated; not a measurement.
{"title": "Ligand's decomposition on a metal, on bare Ta(110): first NH₂ is adsorbed alone; and in this step it breaks at its N–H bond", "sort": "ligand's decomposition on a metal", "process": "Steps of this sort occur in chemical vapour and atomic layer deposition. These molecules and this surface are one of many combinations that were calculated for comparison, and need not be a working process.", "equation": "NH₂* → NH* + H*", "notation": "A star marks what is bound to the surface.", "surface": "bare Ta(110), carrying the product of NH₃ → NH₂* + H", "molecules": ["NH₃, ammonia"], "series": [{"series": "on several surfaces: first NH₂ is adsorbed alone; and in this step it breaks at its N–H bond", "what_changes": "the surface", "here": "bare Ta(110)"}], "method": {"slab": "The slab was cut from the bulk crystal, with 4 atomic layers. The lowest 2 are held at the bulk's places. The cell has r²SCAN+rVV10's own lattice constants. For this record DFT relaxed all but the 32 held atoms of the slab's 67 (Ta₆₄NH₂), in a periodic cell of 11.41 by 11.41 Å at 109° (1.23 nm²) that is 22.5 Å high.", "dft": "Plane-wave PAW DFT in our DFT code, with a cutoff of 510 eV (around which the plane waves fade out), a 3×3 mesh of k-points shifted from Γ by 0.5 and 0.5 of a step, Gaussian smearing of 0.2 eV and a dipole correction. Structures were converged on r²SCAN+rVV10's own forces, to 0.03 eV/Å unless a doubt says otherwise, by our optimiser, in which a learned potential only chooses the next point. Each energy is then a single point with a search for lower electronic states, magnetic ones included. The values in rev-vdW-DF2 and RPBE are such single points on r²SCAN+rVV10's structures, and not those methods' own minima or saddles. RPBE has no dispersion term, so can put a state that dispersion binds, as it does a large adsorbed molecule, far too high.", "search": "Paths were searched with the potential PET-MAD (PET-MAD-S 1.6, learned from r²SCAN without spin), with D3(BJ) added. From 6 choices of reacting atoms it relaxed 200 poses with the bonds half made, tried to climb from 12 of them to saddles, and drove the bonds from 20 other starts, and found 29 paths, repeats included. The choices were of these sorts: with the ligand's H brought to a Ta atom bonded to one N and ten Ta; with the ligand's H brought to a Ta atom bonded to ten Ta. A second learned potential made 133 further searches for saddles. The path that is given began as the second potential's proposal. 7 of the lowest paths were then tried in DFT. The record gives one that runs downhill from the gas if there is one, and otherwise the lowest, preferring those without side reactions. Each saddle has a negative curvature in DFT, and was followed down on both sides. A lower path, or another reaction altogether, may exist.", "zero_point_terms": "They are harmonic, from the vibrations of 6 atoms at and around the reacting bonds, with all the others held. Each is for r²SCAN+rVV10's own states, and needn't suit a method whose value is between others.", "warnings": "The optimiser's points go through the program's interface for dynamics, which can warn of a trajectory's energy whenever the search jumps to an unrelated structure. A real change of electronic state at a given structure shows against its single point, and is then listed as a doubt."}, "known_errors": ["This sort of step hasn't been checked against measurements. Where 17 of our saddles' energies from the gas were set against experiments, mostly for small molecules on silicon and metals, r²SCAN+rVV10 was off by 0.38 eV on average (70% of their mean size), and too low in 16. On the same structures the error was 0.30 eV (55%) in rev-vdW-DF2, 0.28 eV (51%) in RPBE.", "In 97 random steps of this kind, searched with one potential, a second search with twice the tries found a path more than 0.1 eV lower, or one with no barrier, in 16, where barriers averaged 0.9 eV. Three slower ones hadn't ended, and neither search can find a mechanism that wasn't among its routes.", "On our structures, mostly of non-metals, VASP's single points repeated 133 of r²SCAN+rVV10's barriers to 0.008 eV on average (1% of their mean size), and 159 reaction energies to 0.012 eV (1%). A finer k-mesh moved such values by under 0.01 eV on average (under 1%), and by 0.17 eV at most.", "Energies are electronic ones, extrapolated to no smearing, with no zero-point, thermal or entropy terms and no spin–orbit coupling. They hold for this slab and coverage, and the slab's size wasn't varied for this case."], "reacting_bonds": {"site_and_mechanism": "with the ligand's H brought to a Ta atom bonded to one N and ten Ta", "bonds_to_break": ["N65–H66"], "pairs_that_the_search_drew_together": ["H66–Ta55"], "bonds_free_to_break_or_stay": ["N65–Ta50", "N65–Ta51", "N65–Ta55"]}, "outcome": "One saddle was found on the path.", "values": [{"quantity": "barrier", "definition": "The energy of the saddle less that of the surface before the step.", "eV": {"r²SCAN+rVV10": 0.15, "rev-vdW-DF2": 0.19, "RPBE": 0.21}, "agreement": "The slab's 2 methods with dispersion span 0.04 eV, or 27% of r²SCAN+rVV10's value.", "zero_point_term_to_add_eV": {"r²SCAN+rVV10": -0.1}}, {"quantity": "reverse barrier", "definition": "The energy of the saddle less that of the path's end.", "eV": {"r²SCAN+rVV10": 1.88, "rev-vdW-DF2": 1.75, "RPBE": 1.73}, "agreement": "The slab's 2 methods with dispersion span 0.13 eV, or 7% of r²SCAN+rVV10's value.", "zero_point_term_to_add_eV": {"r²SCAN+rVV10": -0.02}}, {"quantity": "reaction energy", "definition": "The energy of the path's end less that of the surface before the step. It's negative where the step releases energy. The product is the minimum in which this path ends, and may not be the lowest.", "eV": {"r²SCAN+rVV10": -1.73, "rev-vdW-DF2": -1.56, "RPBE": -1.52}, "agreement": "The slab's 2 methods with dispersion agree on the sign, and span 0.17 eV, or 10% of r²SCAN+rVV10's value. RPBE, without dispersion, has the same sign as r²SCAN+rVV10.", "zero_point_term_to_add_eV": {"r²SCAN+rVV10": -0.08}}, {"quantity": "reaction energy to the lowest product found", "definition": "The same equation's energy, to the lowest product of a separate search over sites and conformers, which a learned potential proposed and DFT relaxed. No path to that product was calculated. This case's series take this value. Its route or site, before it relaxed: with the ligand's H brought to a Ta atom bonded to one N and ten Ta. In it N65 is bonded to H66, Ta55, Ta50, Ta51 and Ta54; H67 is bonded to Ta52, Ta56 and Ta51.", "eV": {"r²SCAN+rVV10": -1.88, "rev-vdW-DF2": -1.69, "RPBE": -1.68}, "agreement": "The slab's 2 methods with dispersion agree on the sign, and span 0.19 eV, or 10% of r²SCAN+rVV10's value. RPBE, without dispersion, has the same sign as r²SCAN+rVV10."}], "rate_constants": {"about": "log₁₀ of rates in s⁻¹ over one saddle at one site, by harmonic transition-state theory. Each takes its method's energies, and r²SCAN+rVV10's quantum vibrations of the atoms that the zero-point terms cover, with those under 50 cm⁻¹ raised to that. The spread is that of the methods with dispersion. It isn't the whole error, since tunnelling, other paths, anharmonic motion and the other atoms' entropy are left out. None is given where a barrier is too low for the theory, or from a molecule that the method binds by under 3kT. They haven't been checked against measurements, and aren't rates of growth or etching.", "tables": [{"of": "From the surface before the step over the saddle.", "rates": [{"celsius": 100, "log10_per_second": {"r²SCAN+rVV10": 11.5, "rev-vdW-DF2": 11.0, "RPBE": 10.7}, "spread_in_decades": 0.5}, {"celsius": 200, "log10_per_second": {"r²SCAN+rVV10": 11.7, "rev-vdW-DF2": 11.2, "RPBE": 11.0}, "spread_in_decades": 0.5}, {"celsius": 300, "log10_per_second": {"r²SCAN+rVV10": 11.7, "rev-vdW-DF2": 11.4, "RPBE": 11.2}, "spread_in_decades": 0.3}, {"celsius": 400, "log10_per_second": {"r²SCAN+rVV10": 11.8, "rev-vdW-DF2": 11.5, "RPBE": 11.3}, "spread_in_decades": 0.3}]}, {"of": "Backwards from the path's end over the saddle.", "rates": [{"celsius": 100, "log10_per_second": {"r²SCAN+rVV10": -12.0, "rev-vdW-DF2": -10.3, "RPBE": -10.0}, "spread_in_decades": 1.7}, {"celsius": 200, "log10_per_second": {"r²SCAN+rVV10": -6.6, "rev-vdW-DF2": -5.3, "RPBE": -5.0}, "spread_in_decades": 1.3}, {"celsius": 300, "log10_per_second": {"r²SCAN+rVV10": -3.1, "rev-vdW-DF2": -2.0, "RPBE": -1.8}, "spread_in_decades": 1.1}, {"celsius": 400, "log10_per_second": {"r²SCAN+rVV10": -0.6, "rev-vdW-DF2": 0.3, "RPBE": 0.5}, "spread_in_decades": 0.9}]}]}, "states": {"about": "All of these are r²SCAN+rVV10's, unless a key names another method. An atom's number is its place in the cell, and a bonded neighbour is any atom within about 1.3 times the sum of the covalent radii, which at a saddle can be a mere contact. Energies count from the surface before the step, with any arriving gas far away. An imaginary wavenumber is from DFT's curvature along a direction that the optimiser's model gave, so its size is a lower limit. Stiff vibrations are the harmonic ones above 1300 cm⁻¹, of the atoms around the reacting bonds alone. A d band's centre is taken from 10 eV below the Fermi level to 5 eV above. The dipole is the whole cell's, and is positive where its positive end is on top.", "in_order": [{"state": "the surface before the step", "is": "a minimum", "energy_eV": 0.0, "lengths_Å": {"N65–H66": 1.02, "H66–Ta55": 2.76, "N65–Ta50": 2.25, "N65–Ta51": 2.52, "N65–Ta55": 2.24}, "stiff_vibrations_per_cm": [1547, 3282, 3391], "bonded_neighbours_Å": {"Ta50": "N65 2.25, 10 Ta at 2.82 to 3.32", "Ta51": "N65 2.52, 10 Ta at 2.77 to 3.31", "Ta55": "N65 2.24, 10 Ta at 2.82 to 3.32", "N65": "H66 1.02, H67 1.03, Ta55 2.24, Ta50 2.25, Ta51 2.52", "H66": "N65 1.02"}, "bader_charges_e": {"Ta50": 0.2, "Ta51": -0.01, "Ta55": 0.21, "N65": -1.43, "H66": 0.4}, "work_function_eV": 4.6, "d_band_centres_from_the_fermi_level_eV": {"Ta50": 0.59, "Ta51": 0.59, "Ta55": 0.58}, "dipole_e_Å": 0.3}, {"state": "the path's start", "is": "a minimum", "energy_eV": 0.0, "lengths_Å": {"N65–H66": 1.02, "H66–Ta55": 2.7, "N65–Ta50": 2.24, "N65–Ta51": 2.53, "N65–Ta55": 2.25}}, {"state": "the saddle", "is": "a saddle", "energy_eV": 0.15, "lengths_Å": {"N65–H66": 1.26, "H66–Ta55": 2.03, "N65–Ta50": 2.13, "N65–Ta51": 2.77, "N65–Ta55": 2.19}, "imaginary_wavenumber_per_cm": 949, "stiff_vibrations_per_cm": [1419, 3458], "bonded_neighbours_Å": {"Ta50": "N65 2.13, 10 Ta at 2.80 to 3.41", "Ta51": "10 Ta at 2.78 to 3.30", "Ta55": "H66 2.03, N65 2.19, 10 Ta at 2.78 to 3.41", "N65": "H67 1.02, H66 1.26, Ta50 2.13, Ta55 2.19, Ta54 2.63", "H66": "N65 1.26, Ta55 2.03, Ta54 2.10"}, "bader_charges_e": {"Ta50": 0.26, "Ta51": 0.02, "Ta55": 0.21, "N65": -1.37, "H66": 0.0}, "work_function_eV": 4.67, "dipole_e_Å": 0.26, "other_bonds_since_the_reactants": "Ta54–N65 and Ta54–H66 formed"}, {"state": "the path's end", "is": "a minimum", "energy_eV": -1.73, "lengths_Å": {"N65–H66": 2.81, "H66–Ta55": 2.03, "N65–Ta50": 2.07, "N65–Ta51": 2.24, "N65–Ta55": 2.1}, "stiff_vibrations_per_cm": [3440], "bonded_neighbours_Å": {"Ta50": "N65 2.07, 10 Ta at 2.81 to 3.32", "Ta51": "N65 2.24, 10 Ta at 2.81 to 3.34", "Ta55": "H66 2.03, N65 2.10, 10 Ta at 2.81 to 3.32", "N65": "H67 1.02, Ta50 2.07, Ta55 2.10, Ta51 2.24", "H66": "Ta59 2.01, Ta55 2.03, Ta54 2.07"}, "bader_charges_e": {"Ta50": 0.37, "Ta51": 0.27, "Ta55": 0.55, "N65": -1.53, "H66": -0.61}, "work_function_eV": 4.7, "dipole_e_Å": 0.24, "other_bonds_since_the_reactants": "Ta54–H66 and Ta59–H66 formed"}]}, "structures": {"about": "Positions in Å of the reacting groups and the atoms that hold them, with the vacuum along +z. The slab is periodic in its plane, so two bonded atoms may be printed a cell apart. The minima and saddles are r²SCAN+rVV10's.", "the path's start": "Ta50 2.82 8.07 12.97; Ta51 1.84 10.80 12.88; Ta54 5.77 8.02 12.83; Ta55 4.73 10.79 12.96; Ta59 7.58 10.75 12.89; N65 3.47 9.63 14.42; H66 4.14 9.24 15.08; H67 2.79 10.06 15.06", "the saddle": "Ta50 2.83 8.02 12.92; Ta51 1.88 10.76 12.91; Ta54 5.73 8.04 12.91; Ta55 4.76 10.83 12.90; Ta59 7.58 10.72 12.90; N65 3.86 9.35 14.23; H66 5.11 9.45 14.34; H67 3.67 9.35 15.23", "the path's end": "Ta50 2.81 8.07 12.92; Ta51 1.81 10.82 12.94; Ta54 5.77 8.06 12.92; Ta55 4.72 10.79 12.93; Ta59 7.59 10.73 12.92; N65 3.35 9.69 14.10; H66 6.16 9.80 13.96; H67 3.35 9.68 15.12"}, "run_times": ["search for the lowest product with the learned potential PET-MAD and D3(BJ), 2 runs (67 to 68 atoms): 112 to 167 s each on 16 vCPUs (AMD EPYC, Intel Xeon).", "first guesses at the step's saddles with the learned potential PET-MAD and D3(BJ), 2 runs (67 to 68 atoms): 131 to 182 s each on 16 vCPUs (AMD EPYC, Intel Xeon).", "relaxations with a learned potential, and not DFT, 2 runs (67 atoms): 18 to 19 s each on one shared H100.", "checks of the proposed structures with the learned potential PET-MAD and D3(BJ), 3 runs (67 to 68 atoms): 15 to 41 s each on 8 vCPUs (AMD EPYC, Intel Xeon).", "r²SCAN+rVV10 relaxation in our DFT code, with the learned potential PET-MAD choosing the steps, 9 runs (64 to 67 atoms): 237 to 980 s each on 16 vCPUs (AMD EPYC, Intel Xeon, Intel Xeon Platinum 8375C).", "r²SCAN+rVV10 single point in our DFT code, with a search for lower electronic states, 12 runs (64 to 67 atoms): 1,048 to 4,989 s each on 16 vCPUs (AMD EPYC, AMD EPYC 9755, Intel Xeon, Intel Xeon 6975P-C, Intel Xeon Platinum 8488C).", "r²SCAN+rVV10 relaxation of a molecule in our DFT code, with the learned potential PET-MAD choosing the steps (4 atoms): 14 s on 8 vCPUs (AMD EPYC).", "r²SCAN+rVV10 single point of a molecule in our DFT code, with a search for lower electronic states (4 atoms): 14 s on 8 vCPUs (AMD EPYC).", "search for the step's paths with the learned potential PET-MAD and D3(BJ) (67 atoms): 810 s on 16 vCPUs (AMD EPYC).", "searches for saddles and their ends with a learned potential, and not DFT, 3 runs (67 atoms): 5 to 24 s each on one shared H100.", "turning groups about their bonds, with no energies: 3 s on 4 vCPUs (AMD EPYC).", "r²SCAN+rVV10 search for saddles and their ends in our DFT code, with the learned potential PET-MAD choosing the steps (67 atoms): 5,612 s on 16 vCPUs (Intel Xeon).", "rev-vdW-DF2 single point in our DFT code, with a search for lower electronic states, 2 runs (67 atoms): 992 to 1,767 s each on 16 vCPUs (Intel Xeon, Intel Xeon 6975P-C).", "RPBE single point in our DFT code, with a search for lower electronic states, 2 runs (67 atoms): 1,046 to 1,109 s each on 16 vCPUs (Intel Xeon, Intel Xeon Platinum 8488C).", "rev-vdW-DF2 single points on 2 structures in our DFT code, with a search for lower electronic states (67 atoms): 1,979 s on 16 vCPUs (Intel Xeon).", "RPBE single points on 2 structures in our DFT code, with a search for lower electronic states (67 atoms): 928 s on 16 vCPUs (AMD EPYC).", "r²SCAN+rVV10 force constants by finite differences in our DFT code, 3 runs (67 atoms): 2,126 to 3,945 s each on 16 vCPUs (Intel Xeon, Intel Xeon 6975P-C)."]}